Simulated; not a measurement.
{"material": "amorphous SiO₂/largely crystalline HfO₂ with an oxide layer of 50% Al and 50% Zr", "family": "dipole layers between amorphous silica and largely crystalline hafnia", "design": {"dopant": "Al", "codopant": "Zr", "share": 50}, "added_cations_1e14_per_cm2": {"Al": 3.63, "Zr": 3.63}, "method": "Learned potentials made this structure. NEP89 quenched the two films, and PET-MAD relaxed them, and then, with every mass set to 25 u, melted the middle of the stack at 5000 K, held it at 3200 K for 4.5 ps, cooled it to 1400 K in 9 ps and then to 100 K, and relaxed it. r²SCAN at 500 eV (PAW, Γ point, dipole correction) then relaxed it for up to 12 steps, towards 0.12 eV/Å. Atoms tagged 0 stayed where the potentials put them, and those tagged 2 moved as one body. The undoped stacks' and crystalline oxides' values were calculated beforehand in the DFT code, with the same PAW files. A threshold shift is the vacuum step of a blank, which is the same stack with a layer of HfO₂, less this stack's.", "check_against_measurements": "This method missed its check: for six elements, differences between mean shifts were 0.32 V off, where 0.25 was allowed and predicting no change gives 0.44. That supports a large change's direction, and not its size. The other quantities are unchecked. Measured with Al alone, in other stacks: +40 mV for each 10¹⁴/cm² (Suarez-Segovia et al., IEEE Electron Device Letters), and +0.12 V for 0.56 nm of its oxide (Zheng et al., IEEE Transactions on Electron Devices, 2022). No measured shift was compared for Zr.", "limits": "There is no silicon channel, gate metal or fixed charge, and the layer was put at the interface by hand. The potentials have no explicit long-range electrostatics. PET-MAD's energies favour large dipoles more than r²SCAN's do, so it probably exaggerates differences between layers. The slab's free faces can set its gap. The melt's height is fixed by an assumed volume for each oxide, which the added thickness mostly repeats.", "note": "This is one small glass. Its step scatters from glass to glass by 0.6 to 1.2 V, depending on the layer, so only the mean of many is a prediction. A state's shares are as the DFT code divides it among the atoms, and another division would give other shares.", "zero_of_the_shifts": "The blank only adds HfO₂ to HfO₂, which should shift nothing, yet its vacuum step lies 0.26 ± 0.05 V from that of the stack with no layer, for an unknown cause. So the zero of these shifts is unsure by about that much, and those from the blank were mostly more negative than the measured ones.", "threshold_shift_of_all_cells_V": {"mean": 0.092, "standard_error": 0.076, "cells": 128, "mean_from_the_stack_with_no_layer": 0.357}, "r2SCAN": {"vacuum_step_hafnia_less_silica_eV": -1.457, "slab_gap_eV": 4.185, "highest_filled_state_shares": {"O": 0.95, "Si": 0.0, "Hf": 0.04, "Zr": 0.0, "Al": 0.0}, "lowest_empty_state_shares": {"O": 0.3, "Si": 0.01, "Hf": 0.02, "Zr": 0.66, "Al": 0.01}, "threshold_shift_V": -0.238, "largest_force_left_eV_per_angstrom": 0.066, "dopants": {"Al": {"effective_coordination_number": 3.9, "oxygen_bond_angstrom": 1.769, "share_of_its_oxygens_on_Si": 0.31, "share_of_its_oxygens_on_Hf": 0.46}, "Zr": {"effective_coordination_number": 4.51, "oxygen_bond_angstrom": 2.049, "share_of_its_oxygens_on_Si": 0.19, "share_of_its_oxygens_on_Hf": 0.56}}, "Si_O_Si_bridges": 45, "oxygens_on_one_Si": 6, "O_O_bonds": 0}, "structure_from_the_learned_potentials": {"cell_angstrom": [10.5, 10.5, 29.0], "elements": "O O O O O Si Si O O O O O O O Si O O Si O O O Si Si Si Si O O Si O O O Si O Si O O O O O O O Si O O O Si O Si O O Si Si O O Si O Si O O Si Si O O O Si O Si O O Si O Si O O O O Hf Hf O Hf Hf O O O O O O O O Hf O O Hf Hf O Hf O Hf Hf O O O Hf O Hf Hf O Hf O Hf O O O O Hf O Hf Hf O Hf O Hf O Hf O O O O O O O O O O O O O O O Hf Hf Hf O O Zr O O O O Al O Al Al O Al O Zr O O Zr Zr O O O O O", "tags": "0001000011000001111000010111010011111001001001101011111011010011100111102112122122111112222121222111112112221121221212221112111222121122212121121111111111111111111111", "positions_angstrom": [[8.595, 2.858, 5.269], [7.49, 2.323, 7.58], [4.572, 2.184, 7.864], [4.118, 6.816, 12.065], [8.938, 7.068, 8.521], [7.246, 3.088, 6.171], [4.482, 1.883, 6.275], [7.182, 4.684, 6.453], [8.171, 3.576, 12.283], [5.342, 0.025, 9.13], [0.291, 10.341, 7.934], [3.583, 8.041, 5.818], [9.866, 8.601, 6.228], [5.073, 6.066, 6.382], [10.054, 2.414, 5.872], [9.92, 5.557, 11.912], [7.623, 5.928, 13.321], [4.625, 1.505, 9.317], [3.175, 0.805, 9.726], [5.875, 2.416, 5.591], [7.478, 7.368, 6.419], [3.532, 6.531, 6.422], [8.811, 2.454, 8.502], [4.239, 8.445, 12.137], [6.568, 6.095, 6.956], [8.572, 4.148, 8.995], [1.227, 0.05, 11.833], [4.7, 2.633, 12.108], [2.935, 6.519, 7.942], [3.452, 5.015, 10.014], [10.207, 0.818, 5.534], [3.209, 9.513, 6.405], [5.952, 2.372, 13.086], [0.162, 9.317, 11.657], [9.775, 10.38, 15.331], [4.252, 4.169, 12.327], [9.014, 1.193, 9.464], [2.65, 5.409, 5.608], [6.499, 6.269, 8.577], [5.135, 2.418, 10.544], [4.184, 0.282, 6.03], [2.167, 3.931, 6.149], [1.031, 5.848, 9.724], [8.343, 9.506, 8.047], [10.048, 2.59, 7.482], [8.017, 5.751, 9.166], [1.821, 1.01, 14.27], [9.527, 10.202, 8.944], [7.71, 5.848, 10.739], [0.786, 3.398, 5.446], [3.489, 5.4, 11.614], [2.46, 0.383, 12.835], [9.943, 9.385, 10.227], [3.922, 8.79, 10.562], [0.759, 6.209, 11.322], [2.064, 4.099, 7.783], [3.85, 9.832, 9.361], [3.194, 9.461, 12.948], [1.741, 9.798, 5.81], [8.348, 5.212, 12.079], [8.673, 8.107, 7.252], [3.147, 9.31, 8.008], [0.79, 7.816, 11.662], [7.949, 8.926, 14.606], [8.784, 10.237, 14.039], [3.262, 2.797, 5.744], [2.335, 5.307, 8.854], [5.631, 8.756, 12.873], [8.143, 1.184, 13.703], [7.501, 2.68, 13.487], [9.529, 9.625, 12.753], [0.245, 10.005, 6.344], [3.999, 2.648, 23.664], [5.15, 2.694, 20.085], [3.873, 7.783, 14.828], [1.557, 2.648, 23.724], [8.962, 0.896, 19.547], [2.706, 4.397, 23.299], [9.207, 7.897, 21.71], [1.265, 9.656, 18.493], [0.118, 6.146, 22.2], [9.247, 9.652, 23.66], [5.102, 5.979, 19.93], [2.672, 9.572, 19.905], [2.356, 0.91, 18.221], [1.677, 9.707, 16.443], [1.403, 5.821, 16.376], [9.247, 2.652, 23.663], [6.805, 2.649, 23.717], [2.706, 0.897, 23.298], [6.486, 0.9, 21.899], [7.391, 4.341, 17.905], [7.952, 4.399, 23.291], [3.715, 4.324, 19.69], [1.557, 9.646, 23.723], [0.12, 2.649, 22.194], [9.209, 0.905, 21.706], [1.147, 2.509, 18.488], [3.795, 0.866, 19.646], [10.357, 9.594, 20.018], [5.789, 9.608, 16.175], [10.359, 2.595, 20.022], [2.706, 7.896, 23.3], [5.111, 0.991, 18.126], [1.174, 6.102, 18.504], [5.368, 6.15, 22.19], [6.482, 4.4, 21.9], [7.953, 7.898, 23.292], [9.08, 5.95, 15.676], [6.407, 2.596, 18.438], [3.959, 0.9, 21.712], [6.488, 6.422, 15.86], [6.806, 6.15, 23.716], [3.999, 9.652, 23.67], [8.901, 8.014, 19.436], [3.958, 7.903, 21.713], [3.902, 7.864, 19.605], [7.956, 0.9, 23.29], [1.234, 0.898, 21.908], [0.122, 9.647, 22.193], [7.77, 6.33, 19.314], [8.805, 4.537, 19.493], [2.595, 2.63, 19.977], [5.368, 2.649, 22.191], [2.586, 6.098, 19.902], [2.324, 4.245, 18.08], [10.279, 6.137, 19.993], [1.232, 4.4, 21.913], [1.559, 6.147, 23.731], [4.002, 6.15, 23.667], [10.264, 4.363, 18.006], [6.807, 9.65, 23.718], [7.806, 9.689, 19.774], [5.128, 9.687, 20.019], [9.204, 4.405, 21.708], [3.955, 4.403, 21.71], [9.247, 6.148, 23.671], [7.858, 2.719, 19.85], [1.234, 7.893, 21.911], [6.386, 9.792, 18.11], [5.368, 9.65, 22.194], [5.982, 5.988, 17.894], [10.419, 7.821, 17.92], [6.484, 7.9, 21.901], [2.318, 7.746, 15.933], [4.89, 4.036, 17.904], [5.461, 7.925, 18.295], [10.392, 0.778, 18.064], [1.96, 5.49, 12.127], [7.55, 5.349, 14.942], [8.057, 8.53, 17.543], [2.008, 2.766, 14.758], [0.793, 0.588, 15.816], [3.398, 3.509, 15.39], [3.544, 4.526, 16.737], [7.671, 3.582, 14.855], [0.003, 4.518, 15.827], [0.774, 3.869, 14.201], [4.042, 6.162, 17.013], [9.344, 8.048, 15.958], [5.822, 8.246, 14.843], [0.937, 2.366, 16.259], [7.629, 1.031, 17.96], [2.396, 7.854, 18.093], [3.444, 1.642, 12.485], [0.538, 7.861, 15.004]]}, "structure_after_r2SCAN": {"cell_angstrom": [10.5, 10.5, 29.0], "elements": "O O O O O Si Si O O O O O O O Si O O Si O O O Si Si Si Si O O Si O O O Si O Si O O O O O O O Si O O O Si O Si O O Si Si O O Si O Si O O Si Si O O O Si O Si O O Si O Si O O O O Hf Hf O Hf Hf O O O O O O O O Hf O O Hf Hf O Hf O Hf Hf O O O Hf O Hf Hf O Hf O Hf O O O O Hf O Hf Hf O Hf O Hf O Hf O O O O O O O O O O O O O O O Hf Hf Hf O O Zr O O O O Al O Al Al O Al O Zr O O Zr Zr O O O O O", "tags": "0001000011000001111000010111010011111001001001101011111011010011100111102112122122111112222121222111112112221121221212221112111222121122212121121111111111111111111111", "positions_angstrom": [[8.595, 2.858, 5.269], [7.49, 2.323, 7.58], [4.572, 2.184, 7.864], [4.309, 6.62, 11.904], [8.938, 7.068, 8.521], [7.246, 3.088, 6.171], [4.482, 1.883, 6.275], [7.182, 4.684, 6.453], [8.31, 3.376, 12.165], [5.469, -0.028, 8.938], [0.291, 10.341, 7.934], [3.583, 8.041, 5.818], [9.866, 8.601, 6.228], [5.073, 6.066, 6.382], [10.054, 2.414, 5.872], [10.019, 5.406, 11.963], [7.679, 5.666, 13.29], [4.757, 1.429, 9.267], [3.37, 0.685, 9.786], [5.875, 2.416, 5.591], [7.478, 7.368, 6.419], [3.532, 6.531, 6.422], [8.811, 2.454, 8.502], [4.531, 8.228, 11.976], [6.568, 6.095, 6.956], [8.584, 4.135, 8.984], [1.495, -0.176, 11.673], [4.863, 2.471, 12.076], [2.935, 6.519, 7.942], [3.477, 4.904, 9.948], [10.207, 0.818, 5.534], [3.209, 9.513, 6.405], [6.126, 2.218, 13.052], [0.336, 9.186, 11.534], [9.993, 10.05, 15.247], [4.35, 3.992, 12.248], [9.018, 1.189, 9.466], [2.65, 5.409, 5.608], [6.499, 6.269, 8.577], [5.33, 2.275, 10.517], [4.184, 0.282, 6.03], [2.167, 3.931, 6.149], [1.033, 5.747, 9.735], [8.343, 9.506, 8.047], [10.048, 2.59, 7.482], [8.033, 5.741, 9.15], [2.037, 0.578, 14.176], [9.527, 10.202, 8.944], [7.81, 5.785, 10.741], [0.786, 3.398, 5.446], [3.591, 5.233, 11.544], [2.7, 0.113, 12.717], [10.01, 9.336, 10.172], [4.247, 8.632, 10.411], [0.842, 6.068, 11.341], [2.064, 4.099, 7.783], [4.022, 9.742, 9.293], [3.499, 9.23, 12.797], [1.741, 9.798, 5.81], [8.444, 5.03, 12.021], [8.673, 8.107, 7.252], [3.147, 9.31, 8.008], [0.9, 7.675, 11.574], [8.228, 8.576, 14.458], [8.98, 9.966, 13.971], [3.262, 2.797, 5.744], [2.335, 5.307, 8.854], [5.932, 8.462, 12.717], [8.29, 0.902, 13.623], [7.71, 2.421, 13.378], [9.78, 9.498, 12.679], [0.245, 10.005, 6.344], [4.343, 2.099, 23.487], [5.492, 2.152, 19.909], [4.167, 7.356, 14.638], [1.902, 2.098, 23.547], [9.303, 0.359, 19.367], [3.051, 3.848, 23.122], [9.551, 7.347, 21.533], [1.604, 9.126, 18.33], [0.463, 5.597, 22.023], [9.592, 9.103, 23.483], [5.442, 5.427, 19.766], [3.015, 9.038, 19.734], [2.692, 0.389, 18.052], [1.928, 9.218, 16.271], [1.682, 5.341, 16.189], [9.591, 2.102, 23.485], [7.15, 2.1, 23.54], [3.05, 0.347, 23.12], [6.831, 0.35, 21.722], [7.73, 3.821, 17.748], [8.297, 3.849, 23.114], [4.053, 3.798, 19.513], [1.902, 9.096, 23.546], [0.464, 2.099, 22.017], [9.554, 0.356, 21.529], [1.496, 2.006, 18.325], [4.136, 0.34, 19.469], [10.699, 9.078, 19.843], [6.087, 9.066, 16.042], [10.694, 2.06, 19.841], [3.05, 7.346, 23.123], [5.454, 0.46, 17.958], [1.507, 5.594, 18.316], [5.713, 5.6, 22.013], [6.827, 3.85, 21.723], [8.298, 7.349, 23.115], [9.398, 5.587, 15.512], [6.755, 2.06, 18.269], [4.303, 0.35, 21.535], [6.785, 6.024, 15.798], [7.151, 5.6, 23.538], [4.344, 9.102, 23.492], [9.246, 7.483, 19.273], [4.302, 7.354, 21.536], [4.224, 7.331, 19.43], [8.3, 0.35, 23.112], [1.579, 0.349, 21.731], [0.466, 9.097, 22.016], [8.119, 5.804, 19.164], [9.146, 4.009, 19.331], [2.933, 2.112, 19.804], [5.713, 2.099, 22.014], [2.924, 5.577, 19.714], [2.656, 3.737, 17.9], [10.628, 5.596, 19.825], [1.577, 3.85, 21.736], [1.904, 5.597, 23.553], [4.346, 5.6, 23.489], [10.588, 3.861, 17.836], [7.152, 9.1, 23.541], [8.148, 9.154, 19.624], [5.467, 9.165, 19.848], [9.548, 3.856, 21.53], [4.3, 3.854, 21.533], [9.592, 5.599, 23.494], [8.2, 2.177, 19.679], [1.579, 7.344, 21.734], [6.71, 9.256, 17.964], [5.712, 9.1, 22.017], [6.303, 5.461, 17.755], [10.761, 7.312, 17.762], [6.829, 7.351, 21.724], [2.603, 7.265, 15.738], [5.222, 3.483, 17.723], [5.805, 7.391, 18.175], [10.736, 0.256, 17.85], [2.081, 5.374, 12.112], [7.848, 5.011, 14.876], [8.406, 8.031, 17.394], [2.278, 2.321, 14.613], [1.042, 0.16, 15.772], [3.699, 3.038, 15.195], [3.888, 4.002, 16.57], [8.023, 3.267, 14.752], [0.24, 4.061, 15.671], [1.019, 3.4, 14.061], [4.371, 5.632, 16.87], [9.658, 7.683, 15.776], [6.124, 7.778, 14.645], [1.247, 1.938, 16.14], [7.975, 0.489, 17.795], [2.738, 7.35, 17.898], [3.626, 1.456, 12.477], [0.834, 7.428, 14.805]]}, "run_times": ["melt and quench of 2 cells with the learned potential PET-MAD, 64 runs (166 atoms): 2,160 to 4,729 s each on 4 vCPUs (Intel Xeon).", "r²SCAN relaxation, 128 runs (166 atoms): 83 to 837 s each on 16 vCPUs (AMD EPYC, Intel Xeon).", "HSE06 single point, 4 runs (166 atoms): 379 to 714 s each on 16 vCPUs (AMD EPYC, Intel Xeon)."]}